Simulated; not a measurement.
{"formula": "EuAl2AmO6", "space_group": "Imm2", "property": "band gap", "method": {"name": "HSE06, without phonons or spin–orbit coupling", "program": "our DFT code", "known_error": "We have no test on such magnets, and in our tests on four magnetic dioxides of actinides HSE06 missed the measured gap by 0.3 eV on average."}, "notes": ["The least direct gap is taken within one spin.", "With americium this gap may depend on the code: in our one test, of its diiodide, VASP's was 0.4 eV narrower than our DFT code's.", "HSE06's band edges were sought on its k-mesh, at points where the ground state's bands lie at or near their edges, and where its own levels pointed to a narrower gap. So a place that symmetry doesn't fix is usually taken from those bands, and is only rough.", "HSE06 with spin–orbit coupling isn't set up here for magnets.", "Spin–orbit coupling, which is left out, splits a partly filled f shell, and may change this gap markedly.", "Coordinates of k are in the reciprocal axes of the conventional cell.", "The remaining notes are on the crystal's structure and ground state.", "Nearly all the compounds of Am from which the hull is built are copies of like elements' compounds, so a missing competing phase is likelier than usual.", "r²SCAN can make the volume of a compound of divalent Eu 5% too small. It also binds trivalent Eu too weakly, by about 0.6 eV for each Eu atom beyond its usual error, in our test against measurement.", "A partly filled 5f shell has several states in r²SCAN, and a calculation can end in one that is up to 0.1 eV per atom above the lowest, with another gap and another ranking of the magnetic orders. In our tests against measurement, r²SCAN bound trivalent americium too weakly, by about 0.8 eV for each Am atom, and tetravalent by 0.4. So it can make americium divalent where it really isn't.", "The ground state's moments on americium are the spins alone, without the orbital moments that spin–orbit coupling brings. In trivalent americium, the usual kind, the orbital moment cancels the spin, so americium may really have no moment.", "r²SCAN can give a metal moments that are too large, or that the real one lacks, and can choose the wrong order."], "caution": "The crystal's structure or ground state is in some doubt; see the notes after the results.", "structure": {"cell": {"a": 5.287, "b": 7.413, "c": 5.334}, "sites": [["Eu", "2a", 0, 0, 0], ["Al", "4d", 0, 0.2496, 0.4964], ["Am", "2b", 0, 0.5, 0.9902], ["O", "2a", 0, 0, 0.5572], ["O", "2b", 0, 0.5, 0.4317], ["O", "8e", 0.2482, 0.2836, 0.7485]], "relaxed_in": "r²SCAN", "starting_structure": "a guess, made by putting other elements into another crystal's structure, with its cell estimated from like compounds, by learned potentials and a fit to DFT's volumes"}, "values": {"band_gap_eV": 1.02, "gap_type": "indirect", "valence_top_at": "near k = (0.1, 0, 0)", "conduction_bottom_at": "zone-boundary point k = (0, 1, 0)", "least_direct_gap_eV": 1.32, "least_direct_gap_at": "near k = (0.4, 0, 0)", "band_gap_with_spin_orbit_eV": null}, "ground_state": {"method": "r²SCAN", "program": "our DFT code", "energy_above_hull_meV_per_atom": 8, "band_gap_eV": 0.0, "band_gap_with_spin_orbit_eV": 0.0, "magnetic_order": "ferromagnetic", "kind_of_order_is_decided_in_this_method": false}, "notes_on_the_results": {"notes": ["Both edges belong to the majority spin.", "The structure was relaxed as a metal's, since r²SCAN leaves it no gap.", "The remaining notes are on the crystal's structure and ground state.", "Its Eu has a moment of about 6 μB, which marks it as trivalent, or nearly so. The real trivalent ion has no moment in its ground state, since its orbital moment, which is left out here, cancels its spin. r²SCAN also puts its one empty majority-spin 4f level at or just above the Fermi level, which closes any real gap or makes it far too narrow.", "The magnetic order is undecided, since the states that were compared may fill their orbitals differently.", "r²SCAN puts europium's filled 4f states too high, which often closes a gap, and then makes its magnetic order unreliable. In that functional the crystal's electrons nearly fill whole bands, so the real one may well be a semiconductor. r²SCAN puts the filled 5f levels of americium too high and the empty ones too low, which can close a gap, and then makes its magnetic order unreliable. Such salts are usually insulators, so the real crystal may well have a gap."]}, "run_times": {"this_property": ["Our DFT code, HSE06 single point with band energies, 2 runs (10 atoms, 5×5×5 k-mesh, bands at 9 k-points, spin-polarised): 99 s to 2.5 min each on 16 vCPUs (AMD EPYC).", "Our DFT code, PBEsol+U single point, 2 runs (10 atoms, 3×3×3 k-mesh, spin-polarised): 7 to 15 s each on 4 vCPUs (Intel Xeon).", "Our DFT code, PBEsol+U search for the lowest filling of the orbitals (10 atoms, 3×3×3 k-mesh, spin-polarised, light settings): 53 s on 4 vCPUs (Intel Xeon).", "Together these used 72 vCPU-minutes."]}}